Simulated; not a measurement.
{"formula": "TaMoPt6", "space_group": "Pmm2", "property": "optical response and colour of a metal", "method": {"name": "r²SCAN", "program": "dft", "known_error": "In our tests on 21 metals, its reflectance near 633 nm missed the measured one by 4 percentage points in the median, but by 19 to 28 in copper, TiN and AuAl₂, and in an earlier test by 38 in VN."}, "notes": ["The spectrum is that of independent particles, without local fields or spin–orbit coupling. The free electrons' damping isn't calculated, but taken as 0.1 eV. The transitions between bands are smeared by 0.1 eV, and their lifetimes, which would smooth peaks and dips, are left out.", "A reflectance is a flat surface's at normal incidence, and the colour is that of its mirror reflection in daylight. They and ε are means over polarisations. The film is free-standing and has that mean ε, and the sunlight is AM1.5G. The sphere is far smaller than the wavelength, and a value for a range is a mean over photon energy. The dip is the lowest clear local minimum from 390 to 750 nm, and its place is only rough.", "The lowest plasmon is taken as the first energy at which ε₁ rises through zero with an ε₂ under 2, or under 5 if that zero is sharp."], "values": {"unscreened_plasma_energy_of_free_electrons_eV": 3.34, "least_unscreened_plasma_energy_over_polarisations_eV": 1.96, "polarisation_of_plasmon_and_onset": "along b", "lowest_plasmon_eV": null, "interband_onset_eV": null, "reflectance_percent": {"450 nm": 60, "550 nm": 56, "633 nm": 58, "650 nm": 58}, "permittivity_at_633_nm": {"ε1": 10, "ε2": 33}, "dip_in_reflectance": {"wavelength_nm": 550, "reflectance_percent": 56}, "interband_ε2": {"0.5 eV": 47, "0.75 eV": 46, "1 eV": 44, "1.25 eV": 41, "1.5 eV": 38, "2 eV": 33, "3 eV": 29, "5 eV": 9.7}, "colour_CIELAB": {"L*": 81, "a*": 1, "b*": -2, "C*": 3}, "sunlight_absorbed_by_an_opaque_piece_percent": 39, "daylight_through_a_10_nm_film_percent": 13, "width_of_hyperbolic_range_eV": 0.0, "absorption_of_a_small_sphere_in_water_um2_per_um3": {"400 to 700 nm": 7.8, "700 to 1350 nm": 3.2}, "mean_interband_ε2_from_800_to_2500_nm": 42}, "structure": {"cell": {"a": 4.577, "b": 5.522, "c": 4.873}, "sites": [["Ta", "1a", 0, 0, 0], ["Mo", "1d", 0.5, 0.5, 0.3208], ["Pt", "1b", 0, 0.5, 0.0128], ["Pt", "1c", 0.5, 0, 0.3166], ["Pt", "2g", 0, 0.253, 0.4968], ["Pt", "2h", 0.5, 0.2523, 0.8239]], "relaxed_in": "r²SCAN", "starting_structure": "a guess, made by putting other elements into another crystal's structure, and relaxing or resizing it with learned potentials"}, "ground_state": {"method": "r²SCAN", "program": "dft", "energy_above_hull_meV_per_atom": 13, "magnetic_order": "none"}, "notes_on_the_results": {"notes": ["The free electrons' plasma energy is 3.34 eV (3.2 along a, 4.4 along b and 2.0 along c). The plasmon is given for light polarised along b, where the crystal conducts best. That polarisation's ε₁ first rises through zero at 0.76 eV, but with an ε₂ of 50 that is too damped to count as a plasmon. That polarisation has no plasmon up to 24 eV.", "For light polarised along b, the ε₂ of the transitions between bands is already over 1 at 0.3 eV, the lowest energy that is looked at, so no onset is given.", "At 633 nm, depending on the polarisation, it reflects 60% along a, 56% along b and 58% along c, a contrast of 4 points.", "The absorption of a small sphere of it in water has no strong, clear peak between 0.5 and 5 eV, but rises to 51 μm² per μm³ by 5 eV. The sphere's plasmon needs ε₁ near −3.5 and a small ε₂.", "From 2.54 eV to 3.07 eV, ε₁ is negative for one polarisation and positive for another, and that is the widest of several such stretches. But to count as hyperbolic it has to be larger in size than ε₂ in both, and no such range is 0.05 eV wide. Within that stretch it comes nearest at 2.62 eV, where ε is 4.0 + 30i along a, 3.6 + 29i along b and −5.5 + 41i along c."]}, "run_times": {"this_property": ["r²SCAN single point with independent-particle optics (8 atoms, 490 k-points, 245-point k-mesh for the optics, 147 bands, k·p interpolation between the k-points): 1.8 min on 4 vCPUs (AMD EPYC)."]}}